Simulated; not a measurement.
{"material": "amorphous Sb₅₇In₁₁Te₁₈Se₁₄", "nominal_atomic_percent": {"In": 11.0, "Sb": 57.0, "Se": 14.0, "Te": 18.0}, "how_its_cells_were_made": "A learned potential (a NEP) cooled 6 melts of about 100 atoms (starting temperature 1200 K) at 0.7 to 6.3 K/ps, under 0.3 GPa, and another, PET-MAD, annealed them. VASP, in r²SCAN+rVV10 without spin, then relaxed each glass's atoms and volume at 0 K. The melts were cooled under a load, which was chosen to bring six trial glasses near their measured densities. So fast a quench leaves more disorder than a real glass has, and the composition may really crystallise or unmix.", "cell": "Number 4 of 6. One cell's values scatter about the glass's.", "atoms_in_the_cell": {"In": 11, "Sb": 57, "Se": 14, "Te": 18}, "structure": {"method": "A learned potential's quench, last relaxed in r²SCAN+rVV10 by our DFT code.", "cubic_cell_side_angstrom": 14.651, "positions_angstrom": {"In": [[5.84, 3.15, 8.59], [0.28, 5.89, 7.52], [13.42, 1.44, 5.72], [8.21, 8.28, 4.33], [14.3, 4.85, 2.45], [4.29, 12.24, 2.35], [5.53, 5.81, 1.92], [14.47, 8.72, 3.41], [11.86, 6.5, 5.15], [2.26, 0.59, 8.22], [11.38, 12.99, 7.44]], "Sb": [[11.19, 2.29, 0.77], [1.95, 13.5, 14.15], [0.54, 10.13, 9.48], [10.81, 9.55, 13.97], [5.71, 9.76, 6.75], [12.93, 0.64, 10.01], [4.64, 11.02, 9.15], [6.54, 10.73, 3.35], [6.52, 13.2, 8.89], [4.02, 3.85, 6.33], [7.06, 2.63, 3.88], [0.19, 6.14, 12.22], [13.78, 12.76, 4.3], [8.36, 9.85, 10.28], [9.02, 7.89, 7.32], [5.48, 12.16, 13.18], [11.64, 7.34, 1.07], [10.81, 12.71, 4.67], [6.01, 8.23, 10.57], [0.82, 1.11, 2.1], [7.74, 0.05, 2.63], [10.75, 6.19, 8.93], [10.37, 7.64, 11.36], [8.93, 0.73, 14.45], [12.81, 0.09, 1.86], [4.67, 0.94, 10.15], [8.11, 11.16, 7.49], [6.32, 7.09, 7.97], [13.55, 10.07, 13.14], [14.08, 14.14, 7.62], [12.38, 3.55, 10.01], [13.11, 2.36, 13.25], [9.02, 4.35, 14.02], [2.49, 10.56, 5.86], [13.33, 8.27, 10.92], [3.31, 6.3, 4.8], [3.41, 1.32, 14.13], [8.34, 4.39, 9.5], [7.2, 12.97, 5.03], [7.79, 12.44, 11.42], [2.63, 2.5, 11.55], [7.67, 8.62, 14.07], [5.83, 0.33, 12.84], [13.52, 12.17, 11.08], [13.55, 14.18, 13.76], [10.6, 13.29, 13.44], [5.23, 4.45, 12.46], [4.66, 14.41, 5.96], [2.8, 7.14, 11.16], [3.12, 12.74, 11.64], [9.68, 2.8, 7.28], [10.77, 11.69, 1.22], [2.34, 10.54, 1.14], [7.56, 6.3, 12.22], [0.66, 3.31, 0.21], [4.24, 1.96, 4.06], [3.23, 6.07, 13.78]], "Se": [[0.07, 6.3, 4.71], [12.74, 7.57, 7.53], [9.29, 5.82, 5.7], [1.0, 0.59, 10.73], [14.36, 7.35, 1.07], [0.13, 4.59, 10.12], [2.45, 12.12, 8.23], [5.32, 14.57, 1.69], [4.23, 5.14, 10.03], [2.55, 9.04, 3.38], [5.94, 6.32, 4.44], [1.78, 3.37, 7.47], [0.62, 2.55, 4.24], [3.0, 5.0, 2.61]], "Te": [[7.92, 11.66, 1.03], [10.06, 0.45, 8.9], [7.23, 1.42, 6.55], [11.55, 4.41, 3.17], [1.99, 10.08, 11.95], [14.31, 11.35, 1.85], [11.56, 5.57, 13.09], [8.48, 7.04, 1.59], [2.23, 7.98, 7.94], [12.64, 3.75, 7.15], [10.87, 0.91, 4.46], [11.49, 8.95, 3.65], [8.91, 2.58, 11.8], [14.26, 10.4, 5.95], [6.35, 3.42, 0.71], [2.53, 13.15, 4.44], [11.3, 11.2, 9.63], [4.84, 8.12, 0.32]]}}, "density": {"method": "The volume that VASP's r²SCAN+rVV10 gave after the learned potential's quench.", "known_error": "It was about 4% under the measured density in 32 chalcogenide glasses and films.", "g_per_cm3": 6.13}, "thermal_conductivity": {"method": "Calculated by the harmonic theory of Allen and Feldman, in r²SCAN+rVV10 without spin, by our plane-wave PAW DFT code. That relaxed the cell's atoms again at its volume, to 0.003 eV/Å, and found its force constants by perturbation theory, at 300 eV and Γ. They were interpolated to 4×4×4 wavevectors. The long-ranged forces of the Born charges are left out in this cell, where the filled and empty levels at that k-point, which may be a defect's, lie within 0.5 eV, and the levels there are smeared by 0.05 eV. A mode's diffusivity sums its couplings to the others by the heat flux, and we gave that sum's delta function a Gaussian's standard deviation of 0.31 meV, which is four spacings of the lower half of the modes. The modes have Bose–Einstein statistics, and the structure is frozen at every temperature. Anharmonicity, the long free paths of sound waves, any electrons' heat and a film's interfaces are left out.", "known_error": "It usually reads low, and it failed its check on changes. For about 35 chalcogenide glasses and films at room temperature, it gave a median of about 0.75 of the measured value, and 0.6 to 1.15 for eight in ten. Most bulk selenides read about 0.7, as did Ge₂Sb₂Te₅, the best-measured film, while one laboratory's films and two Te-rich glasses mostly read high. It followed the changes among bulk Ge–Ga–Se glasses, but among like tellurides it did worse than assuming none. Other temperatures are unchecked, and many such glasses soften or crystallise below 600 K.", "cautions": ["Some of these results are doubtful; see the notes after them."], "at_300_k_w_per_m_k": 0.199, "along_x_y_and_z_at_300_k_w_per_m_k": [0.219, 0.189, 0.187], "by_temperature_w_per_m_k": {"100 K": 0.184, "150 K": 0.193, "200 K": 0.196, "250 K": 0.198, "300 K": 0.199, "400 K": 0.199, "500 K": 0.2, "600 K": 0.2}, "notes_on_the_results": {"cautions": ["In this cell, some interpolated modes away from Γ are imaginary, and are left out."]}}, "notes_on_the_results": {"remarks": ["5 of the 6 melts showed Bragg peaks at first, and ended amorphous only when cooled again, faster."]}, "run_times": ["r²SCAN+rVV10 relaxation, perturbation theory and Allen–Feldman sums in our DFT code (100 atoms): 965 s on 16 vCPUs (AMD EPYC)."]}